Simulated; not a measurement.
{"material": "amorphous SiO₂/largely crystalline HfO₂ with an oxide layer of 50% Sc and 50% Y", "family": "dipole layers between amorphous silica and largely crystalline hafnia", "design": {"dopant": "Y", "codopant": "Sc", "share": 50}, "added_cations_1e14_per_cm2": {"Sc": 3.63, "Y": 3.63}, "method": "Learned potentials made this structure. NEP89 quenched the two films, and PET-MAD relaxed them, and then, with every mass set to 25 u, melted the middle of the stack at 5000 K, held it at 3200 K for 4.5 ps, cooled it to 1400 K in 9 ps and then to 100 K, and relaxed it. r²SCAN at 500 eV (PAW, Γ point, dipole correction) then relaxed it for up to 12 steps, towards 0.12 eV/Å. Atoms tagged 0 stayed where the potentials put them, and those tagged 2 moved as one body. The undoped stacks' and crystalline oxides' values were calculated beforehand in the DFT code, with the same PAW files. A threshold shift is the vacuum step of a blank, which is the same stack with a layer of HfO₂, less this stack's.", "check_against_measurements": "This method missed its check: for six elements, differences between mean shifts were 0.32 V off, where 0.25 was allowed and predicting no change gives 0.44. That supports a large change's direction, and not its size. The other quantities are unchecked. Measured with Sc alone, in other stacks: −0.05 V for a whole film of its oxide, with fixed charge taken out (Adachi et al., ECS Transactions 11(4), 157, 2007). Measured with Y alone, in other stacks: −0.14 V for 0.1 nm of its oxide, and −0.22 V for 0.7 nm (Zheng et al., IEEE Transactions on Electron Devices, 2022).", "limits": "There is no silicon channel, gate metal or fixed charge, and the layer was put at the interface by hand. The potentials have no explicit long-range electrostatics. PET-MAD's energies favour large dipoles more than r²SCAN's do, so it probably exaggerates differences between layers. The slab's free faces can set its gap. The melt's height is fixed by an assumed volume for each oxide, which the added thickness mostly repeats.", "note": "This is one small glass. Its step scatters from glass to glass by 0.6 to 1.2 V, depending on the layer, so only the mean of many is a prediction. A state's shares are as the DFT code divides it among the atoms, and another division would give other shares.", "zero_of_the_shifts": "The blank only adds HfO₂ to HfO₂, which should shift nothing, yet its vacuum step lies 0.26 ± 0.05 V from that of the stack with no layer, for an unknown cause. So the zero of these shifts is unsure by about that much, and those from the blank were mostly more negative than the measured ones.", "threshold_shift_of_all_cells_V": {"mean": -0.287, "standard_error": 0.081, "cells": 128, "mean_from_the_stack_with_no_layer": -0.023}, "r2SCAN": {"vacuum_step_hafnia_less_silica_eV": -1.84, "slab_gap_eV": 3.778, "highest_filled_state_shares": {"O": 0.94, "Si": 0.04, "Hf": 0.0, "Sc": 0.0, "Y": 0.02}, "lowest_empty_state_shares": {"O": 0.4, "Si": 0.0, "Hf": 0.59, "Sc": 0.01, "Y": 0.0}, "threshold_shift_V": 0.213, "largest_force_left_eV_per_angstrom": 0.077, "dopants": {"Sc": {"effective_coordination_number": 4.66, "oxygen_bond_angstrom": 2.05, "share_of_its_oxygens_on_Si": 0.26, "share_of_its_oxygens_on_Hf": 0.74}, "Y": {"effective_coordination_number": 5.98, "oxygen_bond_angstrom": 2.313, "share_of_its_oxygens_on_Si": 0.43, "share_of_its_oxygens_on_Hf": 0.62}}, "Si_O_Si_bridges": 43, "oxygens_on_one_Si": 11, "O_O_bonds": 0}, "structure_from_the_learned_potentials": {"cell_angstrom": [10.5, 10.5, 29.0], "elements": "O O O Si O Si Si Si O O O O O O Si O Si Si O O O O O O Si O Si O O Si Si Si O Si O O O Si Si O O O O O O O O Si O O O Si O Si O O O O O O Si O Si O Si O Si O Si O Si O O O O O O O Hf O O O O O O Hf Hf Hf O Hf O Hf O O Hf O O O O O O O O O O Hf O O Hf O O O O Hf O Hf Hf O O O O Hf O Hf O O Hf O O O Hf Hf O O Hf Hf Hf Hf O Hf Hf O O Hf Sc O O O O Sc O O Sc O Y O O O O O Y Y Y Sc", "tags": "10100011111111100111100011000101010111110011101110101110000000100111000011211211212212221111122212121121122211221111222221211221111121222221222111111111111111111111", "positions_angstrom": [[3.74, 8.0, 10.586], [4.009, 0.845, 5.72], [1.761, 1.491, 11.69], [4.506, 9.771, 5.834], [3.148, 3.468, 6.187], [2.521, 4.906, 6.783], [3.177, 5.072, 9.744], [9.378, 2.957, 9.199], [2.063, 9.316, 11.787], [6.504, 4.313, 11.734], [8.855, 5.118, 12.55], [8.237, 0.853, 14.772], [2.066, 6.088, 10.249], [8.081, 5.979, 10.273], [5.741, 2.882, 11.893], [4.399, 2.02, 8.08], [7.486, 9.611, 6.026], [4.774, 1.108, 9.431], [3.945, 0.251, 12.605], [3.368, 0.5, 9.973], [4.628, 7.197, 14.073], [7.993, 0.663, 5.885], [10.472, 0.589, 6.269], [8.596, 8.468, 5.612], [5.948, 6.655, 14.855], [6.373, 7.679, 11.131], [9.773, 7.464, 6.168], [3.448, 8.718, 5.123], [9.188, 4.302, 8.297], [2.788, 0.241, 11.456], [3.411, 1.947, 6.782], [8.735, 6.664, 13.273], [0.634, 7.739, 5.278], [1.484, 2.97, 11.06], [2.069, 1.305, 7.44], [8.798, 7.759, 12.117], [2.285, 6.956, 12.588], [7.145, 1.982, 14.465], [2.128, 7.592, 11.039], [8.45, 3.286, 10.5], [2.666, 6.396, 6.075], [0.243, 10.16, 8.665], [8.71, 8.56, 9.723], [2.789, 3.583, 10.272], [1.173, 3.905, 12.359], [9.349, 5.873, 6.095], [5.758, 10.276, 9.421], [7.972, 7.55, 10.741], [0.761, 8.059, 10.188], [8.902, 1.745, 8.163], [5.487, 2.133, 10.485], [9.834, 4.478, 6.808], [4.622, 5.573, 10.392], [7.972, 4.66, 11.2], [0.34, 2.791, 9.885], [1.863, 9.152, 6.964], [10.144, 7.732, 7.744], [6.03, 9.548, 5.253], [9.42, 3.087, 6.003], [0.948, 4.583, 6.957], [9.185, 1.55, 6.563], [3.348, 5.159, 8.141], [5.07, 7.139, 10.282], [7.209, 9.273, 7.589], [2.166, 7.961, 5.849], [6.702, 1.983, 12.892], [10.247, 8.638, 9.1], [4.386, 3.207, 12.707], [1.078, 0.036, 7.325], [4.611, 9.432, 7.432], [5.838, 8.989, 8.387], [5.655, 7.423, 8.775], [1.008, 2.874, 18.029], [5.706, 1.956, 15.304], [1.635, 4.26, 23.824], [7.078, 5.076, 17.77], [9.9, 8.07, 17.352], [4.074, 0.75, 23.874], [2.148, 10.119, 16.717], [5.68, 4.662, 20.17], [1.67, 2.513, 21.868], [8.612, 2.129, 17.68], [1.634, 0.759, 23.821], [6.886, 7.754, 23.825], [4.734, 9.784, 18.572], [5.511, 4.254, 22.351], [0.263, 4.256, 22.349], [8.18, 6.003, 23.449], [0.671, 4.184, 20.233], [4.448, 1.393, 18.782], [8.318, 10.185, 19.126], [0.918, 6.106, 19.618], [5.093, 7.995, 20.327], [4.077, 4.252, 23.875], [5.511, 0.752, 22.352], [9.324, 0.755, 23.877], [7.283, 6.664, 13.914], [1.672, 9.504, 21.867], [5.984, 2.504, 18.136], [9.327, 4.254, 23.874], [0.259, 0.089, 17.076], [0.266, 7.947, 20.2], [9.643, 2.507, 22.059], [3.051, 1.382, 17.366], [8.337, 3.719, 19.815], [8.178, 9.502, 23.45], [9.648, 9.508, 22.061], [4.395, 2.502, 22.061], [10.24, 9.51, 18.889], [1.222, 5.528, 17.632], [6.921, 6.005, 21.866], [9.646, 6.005, 22.055], [10.06, 6.719, 14.174], [4.08, 4.997, 19.101], [7.361, 7.523, 19.085], [6.145, 3.798, 16.48], [8.177, 2.504, 23.452], [4.396, 9.501, 22.059], [6.922, 9.499, 21.868], [6.886, 4.256, 23.822], [1.636, 7.753, 23.818], [6.543, 9.286, 19.643], [1.672, 6.001, 21.862], [0.524, 6.831, 16.092], [3.104, 0.051, 15.039], [4.396, 6.002, 22.058], [0.26, 0.758, 22.351], [5.96, 0.773, 20.197], [2.924, 6.582, 19.478], [4.067, 4.402, 17.204], [3.319, 9.112, 19.978], [1.589, 2.25, 19.798], [9.328, 7.752, 23.871], [0.304, 0.695, 20.099], [0.263, 7.754, 22.346], [5.514, 7.752, 22.352], [2.927, 6.002, 23.447], [2.926, 2.504, 23.45], [4.076, 7.752, 23.875], [7.547, 5.528, 19.842], [2.928, 9.501, 23.449], [6.92, 2.503, 21.869], [6.883, 0.753, 23.822], [2.127, 3.709, 16.512], [9.536, 1.408, 16.153], [3.41, 3.196, 19.535], [2.994, 3.122, 14.861], [1.834, 8.339, 15.658], [1.679, 5.289, 15.117], [8.092, 6.932, 17.23], [5.463, 5.085, 15.049], [7.736, 3.371, 15.146], [7.594, 1.952, 19.405], [0.234, 2.966, 15.661], [3.116, 8.747, 13.717], [9.354, 5.604, 16.279], [1.949, 9.161, 18.527], [6.457, 7.389, 16.19], [9.404, 5.938, 19.052], [3.086, 0.645, 20.139], [10.397, 4.349, 14.053], [3.372, 5.067, 13.559], [9.62, 4.073, 17.882], [4.029, 1.613, 14.142]]}, "structure_after_r2SCAN": {"cell_angstrom": [10.5, 10.5, 29.0], "elements": "O O O Si O Si Si Si O O O O O O Si O Si Si O O O O O O Si O Si O O Si Si Si O Si O O O Si Si O O O O O O O O Si O O O Si O Si O O O O O O Si O Si O Si O Si O Si O Si O O O O O O O Hf O O O O O O Hf Hf Hf O Hf O Hf O O Hf O O O O O O O O O O Hf O O Hf O O O O Hf O Hf Hf O O O O Hf O Hf O O Hf O O O Hf Hf O O Hf Hf Hf Hf O Hf Hf O O Hf Sc O O O O Sc O O Sc O Y O O O O O Y Y Y Sc", "tags": "10100011111111100111100011000101010111110011101110101110000000100111000011211211212212221111122212121121122211221111222221211221111121222221222111111111111111111111", "positions_angstrom": [[3.645, 7.985, 10.527], [4.009, 0.845, 5.72], [1.793, 1.473, 11.715], [4.506, 9.771, 5.834], [3.148, 3.468, 6.187], [2.521, 4.906, 6.783], [3.122, 5.067, 9.736], [9.34, 2.957, 9.204], [1.972, 9.28, 11.744], [6.365, 4.272, 11.705], [8.696, 5.053, 12.535], [7.97, 0.597, 14.698], [1.978, 6.066, 10.188], [7.948, 5.969, 10.27], [5.618, 2.839, 11.905], [4.399, 2.02, 8.08], [7.486, 9.611, 6.026], [4.732, 1.078, 9.418], [3.909, 0.113, 12.575], [3.322, 0.448, 9.938], [4.45, 7.034, 14.089], [7.993, 0.663, 5.885], [10.472, 0.589, 6.269], [8.596, 8.468, 5.612], [5.752, 6.456, 14.868], [6.275, 7.702, 11.133], [9.773, 7.464, 6.168], [3.448, 8.718, 5.123], [9.188, 4.302, 8.297], [2.754, 0.173, 11.422], [3.411, 1.947, 6.782], [8.551, 6.58, 13.286], [0.634, 7.739, 5.278], [1.443, 2.943, 11.083], [2.069, 1.305, 7.44], [8.644, 7.706, 12.16], [2.172, 6.904, 12.532], [6.922, 1.777, 14.449], [2.036, 7.56, 10.991], [8.353, 3.28, 10.46], [2.666, 6.396, 6.075], [0.243, 10.16, 8.665], [8.65, 8.545, 9.741], [2.726, 3.586, 10.283], [1.106, 3.853, 12.397], [9.349, 5.873, 6.095], [5.742, 10.266, 9.428], [7.874, 7.543, 10.746], [0.662, 8.028, 10.184], [8.902, 1.745, 8.163], [5.389, 2.103, 10.494], [9.834, 4.478, 6.808], [4.549, 5.584, 10.394], [7.828, 4.63, 11.165], [0.274, 2.755, 9.942], [1.863, 9.152, 6.964], [10.144, 7.732, 7.744], [6.03, 9.548, 5.253], [9.42, 3.087, 6.003], [0.948, 4.583, 6.957], [9.185, 1.55, 6.563], [3.348, 5.159, 8.141], [4.997, 7.148, 10.259], [7.209, 9.273, 7.589], [2.166, 7.961, 5.849], [6.616, 1.955, 12.864], [10.185, 8.647, 9.095], [4.25, 3.12, 12.717], [1.078, 0.036, 7.325], [4.611, 9.432, 7.432], [5.838, 8.989, 8.387], [5.655, 7.423, 8.775], [0.754, 2.565, 17.955], [5.446, 1.712, 15.211], [1.309, 3.853, 23.764], [6.872, 4.71, 17.695], [9.65, 7.746, 17.325], [3.748, 0.344, 23.814], [1.884, 9.858, 16.659], [5.37, 4.295, 20.092], [1.344, 2.106, 21.808], [8.422, 1.7, 17.624], [1.308, 0.353, 23.761], [6.56, 7.347, 23.765], [4.436, 9.42, 18.544], [5.185, 3.847, 22.291], [-0.063, 3.849, 22.289], [7.854, 5.596, 23.389], [0.368, 3.811, 20.174], [4.181, 1.06, 18.811], [8.013, 9.796, 19.068], [0.572, 5.747, 19.569], [4.802, 7.581, 20.267], [3.75, 3.846, 23.815], [5.185, 0.345, 22.292], [8.998, 0.349, 23.817], [7.102, 6.529, 13.935], [1.346, 9.097, 21.807], [5.722, 2.131, 18.069], [9.001, 3.848, 23.814], [-0.009, -0.236, 16.989], [-0.087, 7.583, 20.145], [9.317, 2.1, 21.999], [2.815, 1.038, 17.388], [8.058, 3.322, 19.732], [7.852, 9.096, 23.39], [9.322, 9.101, 22.001], [4.069, 2.096, 22.001], [9.967, 9.178, 18.84], [0.981, 5.233, 17.606], [6.595, 5.598, 21.805], [9.32, 5.598, 21.995], [9.877, 6.625, 14.186], [3.724, 4.722, 19.154], [7.094, 7.118, 19.08], [5.802, 3.512, 16.464], [7.851, 2.098, 23.392], [4.07, 9.095, 21.999], [6.596, 9.092, 21.808], [6.56, 3.85, 23.761], [1.31, 7.346, 23.758], [6.244, 8.886, 19.58], [1.346, 5.594, 21.802], [0.331, 6.616, 16.057], [2.647, -0.042, 14.916], [4.07, 5.595, 21.998], [-0.066, 0.351, 22.291], [5.687, 0.382, 20.151], [2.57, 6.358, 19.483], [3.799, 4.186, 17.26], [3.015, 8.717, 19.898], [1.292, 1.901, 19.727], [9.002, 7.346, 23.811], [-0.013, 0.351, 20.041], [-0.063, 7.347, 22.286], [5.188, 7.345, 22.292], [2.601, 5.595, 23.387], [2.6, 2.097, 23.39], [3.75, 7.345, 23.815], [7.253, 5.124, 19.781], [2.602, 9.094, 23.389], [6.594, 2.096, 21.808], [6.557, 0.346, 23.761], [1.85, 3.51, 16.494], [9.322, 1.099, 16.033], [3.113, 2.876, 19.521], [2.836, 3.01, 14.891], [1.723, 8.057, 15.646], [1.433, 5.084, 15.09], [7.892, 6.578, 17.218], [5.252, 4.889, 15.044], [7.495, 3.105, 15.252], [7.345, 1.538, 19.298], [-0.009, 2.728, 15.591], [2.984, 8.621, 13.68], [9.178, 5.313, 16.178], [1.628, 8.865, 18.478], [6.238, 7.132, 16.241], [9.111, 5.558, 18.952], [2.785, 0.281, 20.118], [10.167, 4.192, 14.044], [3.163, 4.944, 13.543], [9.307, 3.709, 17.745], [3.746, 1.474, 14.084]]}, "run_times": ["melt and quench of 2 cells with the learned potential PET-MAD, 64 runs (164 atoms): 2,066 to 5,312 s each on 4 vCPUs (AMD EPYC, Intel Xeon).", "r²SCAN relaxation, 128 runs (164 atoms): 88 to 698 s each on 16 vCPUs (AMD EPYC, Intel Xeon).", "HSE06 single point, 4 runs (164 atoms): 453 to 908 s each on 16 vCPUs (AMD EPYC, Intel Xeon)."]}